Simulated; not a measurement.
{"formula": "Ca5Ti2N6", "space_group": "C2/c", "property": "orbital make-up of the electronic states", "method": {"name": "r²SCAN, with Löwdin's projections of the states", "program": "our DFT code", "known_error": "In our tests on 61 crystals, our DFT code and VASP agreed within 0.05 eV on a centre and 1 point on a share nine times in ten, but another choice of orbitals often changes a share by 10 to 60% of itself, and typically moves a centre by 0.1 eV, or by 0.3 for an early metal's d and 0.7 for a metal's p."}, "notes": ["Our DFT code projects the states on free atoms' orbitals, made orthogonal by Löwdin's method, and our own script averages over energy, so counts and shares are approximate.", "A shell's centre is the mean energy of the middle 80% of its filled states, over all its element's atoms, and its marks are the means around their 10% and 90% points. Its count includes its share of the bonds, so a formally empty shell has one too.", "What a shell has below the lowest energy that is counted, as in the 2s bands of N, O and F, is left out, so its count can be short.", "Energies are from the valence-band top, and states are counted down to −12 eV. A shell may have gaps between its marks, so its centre is a mean and needn't be a level. Weight in a distant band can pull a mark far out, and the centre too.", "The shares of the highest filled and the lowest empty state are means over any states that are degenerate with them. Those within 0.3 eV can differ, since a flatter band nearby can outweigh that state.", "The rest of the states lies in shells that aren't named, such as most elements' outer s, or in no orbital, as between the atoms. At the lowest empty state it is so large that the named shells are a poor description. Most metals' empty p shells aren't projected on, so their neighbours' counts and shares take in part of that weight.", "The empty d shell of Ca is projected on for the shares, and not for the counts.", "The d shell of Ca is wide enough to take in part of the neighbours' states, so its weight in the filled states can be too high.", "The remaining notes are on the crystal's structure and ground state.", "The gap in r²SCAN is typically 20 to 30% too narrow, by our tests."], "values": {"filled_shells": {"Ti 3d": {"electrons_per_atom": 2.4, "centre_eV": -1.92, "lower_mark_eV": -2.8, "upper_mark_eV": -1.1}, "N 2p": {"electrons_per_atom": 4.5, "centre_eV": -1.43, "lower_mark_eV": -2.6, "upper_mark_eV": -0.4}}, "shares_within_0.3_eV_of_the_valence_band_top_percent": {"N 2p": 84, "Ca 3d": 11, "Ti 3d": 2, "the rest": 3}, "shares_within_0.3_eV_of_the_conduction_band_bottom_percent": {"Ti 3d": 44, "Ca 3d": 23, "N 2p": 7, "the rest": 26}, "shares_of_the_highest_filled_state_percent": {"N 2p": 86, "Ca 3d": 10, "Ti 3d": 2, "the rest": 3}, "shares_of_the_lowest_empty_state_percent": {"Ti 3d": 24, "Ca 3d": 23, "N 2p": 4, "the rest": 49}}, "structure": {"cell": {"a": 10.241, "b": 6.499, "c": 12.826, "beta": 103.5}, "sites": [["Ca", "4e", 0, 0.158, 0.25], ["Ca", "8f", 0.0282, 0.2439, 0.0069], ["Ca", "8f", 0.1564, 0.3526, 0.7258], ["Ti", "8f", 0.2254, 0.41, 0.4313], ["N", "8f", 0.0499, 0.4908, 0.8761], ["N", "8f", 0.1427, 0.0009, 0.6425], ["N", "8f", 0.2102, 0.1151, 0.4144]], "relaxed_in": "r²SCAN", "starting_structure": "a calculated one from the Materials Project"}, "ground_state": {"method": "r²SCAN", "program": "our DFT code", "energy_above_hull_meV_per_atom": 71, "magnetic_order": "none"}, "notes_on_the_results": {"notes": ["The remaining notes are on the crystal's structure and ground state.", "Another structure of this formula, one built by analogy with a form of Ba₅Ti₂N₆, in space group P-1, lies 61 meV per atom below the crystal."]}, "run_times": {"this_property": ["Our DFT code, r²SCAN single point with density of states, 2 runs (26 atoms, 75 k-points, 500-point k-mesh for the density of states): 57 to 62 s each on 16 vCPUs (AMD EPYC).", "Of these, the runs added for the analysis of the shells (methods run: r²SCAN) used 17 vCPU-minutes.", "Of these, the runs added for the analysis of the band edges (methods run: r²SCAN) used 15 vCPU-minutes.", "A calculation may also rest on runs that weren't added for it."]}}